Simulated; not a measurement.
{"series": "RuAl(110) | about 7.5 N atoms per nm² | another conductor", "what_changes": "that conductor, and with it the match of the lattices", "about": "These values are gathered from the members' own records, and the series may have further members that aren't given here. A pair of members is compared in the methods that have both. The methods disagree on it if two put it in opposite orders, each by more than any stated margin, and it's otherwise too close to tell if one is within that margin. Signs are counted likewise. A percentage is null where the mean size is within the margin. Agreement between methods doesn't show that they're right.", "quantities": [{"quantity": "the specific resistance at 300 K, in fΩ m²", "methods_and_checks": ["Landauer transmission at zero bias between perfect leads, by plane-wave DFT, with every method on one structure. The value is 1/G − (1/G₁ + 1/G₂)/2, where G₁ and G₂ are the ballistic conductances of the two leads alone. A join with foreign atoms is in the lowest form that was found with the conductors' faces free to rearrange, and not as a process would leave it. Leads of one conductor are aligned or twinned, so their clean join has no ordinary grain boundary and little or no resistance, whereas two conductors' has its own. Its values can differ twofold between nearly tied forms, or between repeats. This method missed its lab check. On sharp joins of 27 pairs of elemental metals, the main method differed from the resistances measured in cold, mostly sputtered multilayers by a factor of 1.8 on average, with 16 too high, and several off by over threefold. A magnet counted by a quarter of the sum of its two spins' resistances. Without the 4 pairs that mix most in those samples the mean factor was 1.6. Where two pairs' measurements differ by over 75%, it ordered them rightly 83% of the time. Through a layer of h-BN it was many orders of magnitude under the one measurement, whose transferred sheet may not have been in clean contact. We found no usable measurement for a conducting liner, a residue or a compound's join."], "members": [{"member": "Ru(0001)", "note": "It has 7.2 per nm². 15:8 cells of Ru:RuAl, with their closest rows 0° apart and strains of up to 2.0%. From the bottom up, the repeat's layers of atoms around the N are 15 Ru / 15 Ru / 6 N / 7 Al + 7 Ru / 1 N / 8 Al + 8 Ru / 8 Al + 8 Ru, with 2.1, 1.2, 1.2, 1.0, 1.2 and 2.1 Å between their mean heights. The plane there that the fewest bonds between the leads' atoms cross has 51% as many as in the lower crystal, counting a bond as fading from 2.72 to 3.04 Å. Other forms, in r²SCAN: 1.53 (0.04 J/m² higher) and 1.65 (0.04 J/m² higher).", "r²SCAN": 1.67, "PBEsol": 1.58, "LAK": 1.77}, {"member": "RuAl(110)", "note": "It has 7.9 per nm². From the bottom up, the repeat's layers of atoms around the N are 5 Al + 5 Ru / 5 Al + 5 Ru / 2 N / 5 Al + 5 Ru / 2 N / 5 Al + 5 Ru / 1 N / 5 Al + 5 Ru / 5 Al + 5 Ru, with 2.1, 1.1, 1.1, 1.1, 1.1, 1.1, 1.1 and 2.1 Å between their mean heights. The plane there that the fewest bonds between the leads' atoms cross has 75% as many as in the lower crystal, counting a bond as fading from 2.66 to 2.97 Å. Other forms, in r²SCAN: 1.78 (0.08 J/m² higher) and 2.17 (0.09 J/m² higher).", "r²SCAN": 1.66, "PBEsol": 1.54, "LAK": 1.78}], "agreement": {"margin": 0.02, "all methods": {"on_each_member's_sign": {"agree": 2, "disagree": 0}, "on_each_pair's_order": {"agree": 0, "disagree": 0, "too_close_to_tell": 1}}, "PBEsol against r²SCAN": {"on_each_member's_sign": {"agree": 2, "disagree": 0}, "on_each_pair's_order": {"agree": 0, "disagree": 0, "too_close_to_tell": 1}, "mean_difference": -0.105, "mean_absolute_difference_as_percent_of_the_mean_size": 6.3, "mean_absolute_difference_in_changes_between_members_as_percent_of_their_mean_size": null}, "LAK against r²SCAN": {"on_each_member's_sign": {"agree": 2, "disagree": 0}, "on_each_pair's_order": {"agree": 0, "disagree": 0, "too_close_to_tell": 1}, "mean_difference": 0.11, "mean_absolute_difference_as_percent_of_the_mean_size": 6.6, "mean_absolute_difference_in_changes_between_members_as_percent_of_their_mean_size": null}}}, {"quantity": "the least work of separation that was found, with the foreign atoms free to take either face, in J/m²", "methods_and_checks": ["Plane-wave DFT, at 0 K, with the other methods as single points. A join with foreign atoms is in the lowest form that was found with the conductors' faces free to rearrange, and not as a process would leave it. Leads of one conductor are aligned or twinned, so their clean join has no ordinary grain boundary and little or no resistance, whereas two conductors' has its own. Its values can differ twofold between nearly tied forms, or between repeats. The work of separation is the least that was found for a cut at the join, with the foreign atoms free to take any place on either face, so a fast crack may need more. The leads' atoms only relax after each such move, though that can rebuild a face. None comes from or goes to the bulk on parting, so the faces keep any vacancies of the join. Works of adhesion missed our lab check, on 12 similar pairs, nearly all with Cu. Clean cells at 0 K differed from the measurements, most of which were made hot, by 99% of their size on average (10 too high)."], "members": [{"member": "Ru(0001)", "note": "It has 7.2 per nm². 15:8 cells of Ru:RuAl, with their closest rows 0° apart and strains of up to 2.0%. From the bottom up, the repeat's layers of atoms around the N are 15 Ru / 15 Ru / 6 N / 7 Al + 7 Ru / 1 N / 8 Al + 8 Ru / 8 Al + 8 Ru, with 2.1, 1.2, 1.2, 1.0, 1.2 and 2.1 Å between their mean heights. The plane there that the fewest bonds between the leads' atoms cross has 51% as many as in the lower crystal, counting a bond as fading from 2.72 to 3.04 Å.", "r²SCAN": 3.15, "PBEsol": 3.45, "RPBE": 2.39}, {"member": "RuAl(110)", "note": "It has 7.9 per nm². From the bottom up, the repeat's layers of atoms around the N are 5 Al + 5 Ru / 5 Al + 5 Ru / 2 N / 5 Al + 5 Ru / 2 N / 5 Al + 5 Ru / 1 N / 5 Al + 5 Ru / 5 Al + 5 Ru, with 2.1, 1.1, 1.1, 1.1, 1.1, 1.1, 1.1 and 2.1 Å between their mean heights. The plane there that the fewest bonds between the leads' atoms cross has 75% as many as in the lower crystal, counting a bond as fading from 2.66 to 2.97 Å.", "r²SCAN": 3.06, "PBEsol": 3.13, "RPBE": 2.12}], "agreement": {"margin": 0.05, "all methods": {"on_each_member's_sign": {"agree": 2, "disagree": 0}, "on_each_pair's_order": {"agree": 1, "disagree": 0}}, "PBEsol against r²SCAN": {"on_each_member's_sign": {"agree": 2, "disagree": 0}, "on_each_pair's_order": {"agree": 1, "disagree": 0}, "mean_difference": 0.185, "mean_absolute_difference_as_percent_of_the_mean_size": 6.0, "mean_absolute_difference_in_changes_between_members_as_percent_of_their_mean_size": 255.6}, "RPBE against r²SCAN": {"on_each_member's_sign": {"agree": 2, "disagree": 0}, "on_each_pair's_order": {"agree": 1, "disagree": 0}, "mean_difference": -0.85, "mean_absolute_difference_as_percent_of_the_mean_size": 27.4, "mean_absolute_difference_in_changes_between_members_as_percent_of_their_mean_size": 200.0}}}]}